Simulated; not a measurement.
{"series": "XPS lines: Interstitial N at the interface, for monoclinic HfO₂ between electrodes, by the electrode", "what_changes": "the electrode. The atom with the hole differs too, as each member says", "about": "These values are gathered from the members' own records, and the series may have further members that aren't given here. A pair of members is compared in the methods that have both. The methods disagree on it if two put it in opposite orders, each by more than any stated margin, and it's otherwise too close to tell if one is within that margin. Signs are counted likewise. A percentage is null where the mean size is within the margin. Agreement between methods doesn't show that they're right.", "quantities": [{"quantity": "the change that the defect makes in an atom's Hf 4f binding energy, in eV", "methods_and_checks": ["XPS binding energies by ΔSCF in VASP 6.6.1, with plane waves to 420 eV and PAW potentials, in the meta-GGA r²SCAN, the meta-GGA LAK and the GGA PBEsol, each self-consistent. A binding energy is the total energy with one core electron taken from one atom, less the ground state's, with the atoms held. The valence electrons relax about the hole. The hole is spherical and has no spin, and the other core electrons are frozen, so there are no multiplets, spin–orbit splittings, satellites or widths. The structures were relaxed beforehand in our DFT code's r²SCAN. The runs have the one k-point (¼, ¼, 0), 0.2 eV of Gaussian smearing and no spin. The electron goes to the Fermi level, so the cell stays neutral. The hole's periodic images are removed by this study's own model of a Gaussian charge between grounded plates, with the oxide's calculated optical permittivity. The metal's electrons screen the hole, partly on its own atom, whose gain is counted in the bands within about 1 eV of the Fermi level. Holes are made only in the metal and within about 5.5 Å of it, since in so small a cell a further one and its images can pull the oxide's conduction band down to the Fermi level. The defect has the lowest form that a search found near its site, from starts that were built by rule or proposed by learned potentials. It's named as it was built, and its bonds show what it became. Only a few of the added and near atoms have a hole. Most near ones were picked for a bond to an added atom or for the largest change of their potential in our DFT code, so they aren't typical. The Fermi level sets its charge. Its own images are removed by that model too, with the static permittivity and a charge that is fitted to the far atoms' levels. Each binding energy is calculated as a difference from the same line in a gas. A shift uses no measured value. Against measurements, this study's HSE06 values (r²SCAN's at metals) were off on average by 0.32 eV (28.4%) in 55 shifts of atoms at interfaces or defects (with the right sign in 50 of the 51 of 0.3 eV or more), 0.33 eV (12.1%) in 16 shifts between layers (with the right sign in 16 of the 16 of 0.3 eV or more) and 0.42 eV (42% of a typical shift of 1 eV) in 38 lines counted from another element's or from a metal's Fermi level. Our marks are 25% with nine right signs in ten for each of the first two groups, and 0.5 eV for the third. By those, the first misses. Without GeO₂'s values, whose miss led us to change Ge's PAW file, the first group was 0.29 eV (26.6%) off, and the first misses. 49 more measured values have no calculated one. A measured peak's assignment to a bonding is itself often inferred, and some were measured on another shell, as Ga's and Ge's 3d. As a test of the frozen core, HSE06's shifts between gas molecules were set against all-electron ΔSCF in PySCF: Hf 4f was, on average over 3 shifts, 0.29 eV (21%) too large. Each value is one atom's, in one small model, and atoms of one bonding differ by a few tenths of an eV in a glass. The core is frozen but for the hole."], "members": [{"member": "Pt(111), on the oxide's (010) face: interstitial N, 1.2 Å outside the electrode's outer plane at interface 1: Hf89, bonded to the added N, with bonds to four O, one N and one Pt", "r²SCAN": 0.31, "LAK": 0.33, "PBEsol": 0.27}, {"member": "TiN(001) with 3.7 more O per nm², on the oxide's (010) face: interstitial N, 1.7 Å into the monoclinic HfO₂(010) from the electrode's outer plane at interface 1: Hf130, bonded to the added N, with bonds to five O and one N", "note": "With the defect, 4 bonds beyond the defect's own atoms have formed or broken, so the changes include a rearrangement of the stack.", "r²SCAN": -1.05, "LAK": -1.07, "PBEsol": -0.99}, {"member": "TiN(001), on the oxide's (010) face: interstitial N, 2.1 Å into the monoclinic HfO₂(010) from the electrode's outer plane at interface 1: Hf133, bonded to the added N, with bonds to five O and two N", "note": "With the defect, O121 lies 2.5 Å from its own site in the clean stack; the added N289 has taken the site of O121; 12 bonds beyond the defect's own atoms have formed or broken, so the changes include a rearrangement of the stack. In r²SCAN, LAK and PBEsol the hole on Hf133 with the defect takes much of an electron from the metal, so its line is a well-screened state's, up to about 1 eV under the poorly screened one. In r²SCAN, LAK and PBEsol the hole on Hf133 in the clean stack takes much of an electron from the metal, so its line is a well-screened state's, up to about 1 eV under the poorly screened one.", "r²SCAN": 0.14, "LAK": 0.15, "PBEsol": 0.08}, {"member": "TiN(111), on the oxide's (001) face: interstitial N, 1.4 Å outside the electrode's outer plane at interface 1: Hf159, bonded to the added N, with bonds to six O and one N", "note": "In r²SCAN, LAK and PBEsol the hole on Hf159 with the defect takes much of an electron from the metal, so its line is a well-screened state's, up to about 1 eV under the poorly screened one. In r²SCAN, LAK and PBEsol the hole on Hf159 in the clean stack takes much of an electron from the metal, so its line is a well-screened state's, up to about 1 eV under the poorly screened one.", "r²SCAN": 0.34, "LAK": 0.38, "PBEsol": 0.23}, {"member": "Ti₃AlC(001), on the oxide's (001) face: interstitial N, 0.4 Å outside the electrode's outer plane at interface 1: Hf110, bonded to the added N, with bonds to five O and one N", "note": "In r²SCAN, LAK and PBEsol the hole on Hf110 with the defect takes much of an electron from the metal, so its line is a well-screened state's, up to about 1 eV under the poorly screened one. In r²SCAN, LAK and PBEsol the hole on Hf110 in the clean stack takes much of an electron from the metal, so its line is a well-screened state's, up to about 1 eV under the poorly screened one.", "r²SCAN": 0.29, "LAK": 0.3, "PBEsol": 0.26}, {"member": "W(110) with 5.6 more O per nm², on the oxide's (010) face: interstitial N, 1.7 Å into the monoclinic HfO₂(010) from the electrode's outer plane at interface 1: Hf84, bonded to the added N, with bonds to six O and one N", "note": "With the defect, O78 lies 2.2 Å from its own site in the clean stack; the added N256 has taken the site of O78. In r²SCAN, LAK and PBEsol the hole on Hf84 with the defect takes much of an electron from the metal, so its line is a well-screened state's, up to about 1 eV under the poorly screened one. In r²SCAN, LAK and PBEsol the hole on Hf84 in the clean stack takes much of an electron from the metal, so its line is a well-screened state's, up to about 1 eV under the poorly screened one.", "r²SCAN": -0.18, "LAK": -0.15, "PBEsol": -0.2}], "agreement": {"margin": 0.1, "all methods": {"on_each_member's_sign": {"agree": 5, "disagree": 0, "too_close_to_tell": 1}, "on_each_pair's_order": {"agree": 12, "disagree": 0, "too_close_to_tell": 3}}, "LAK against r²SCAN": {"on_each_member's_sign": {"agree": 6, "disagree": 0}, "on_each_pair's_order": {"agree": 12, "disagree": 0, "too_close_to_tell": 3}, "mean_difference": 0.015, "mean_absolute_difference_as_percent_of_the_mean_size": 5.6, "mean_absolute_difference_in_changes_between_members_as_percent_of_their_mean_size": 4.3}, "PBEsol against r²SCAN": {"on_each_member's_sign": {"agree": 5, "disagree": 0, "too_close_to_tell": 1}, "on_each_pair's_order": {"agree": 12, "disagree": 0, "too_close_to_tell": 3}, "mean_difference": -0.0333, "mean_absolute_difference_as_percent_of_the_mean_size": 13.9, "mean_absolute_difference_in_changes_between_members_as_percent_of_their_mean_size": 11.4}}}, {"quantity": "the added atom's N 1s binding energy from the Fermi level, in eV", "methods_and_checks": ["XPS binding energies by ΔSCF in VASP 6.6.1, with plane waves to 420 eV and PAW potentials, in the meta-GGA r²SCAN, the meta-GGA LAK and the GGA PBEsol, each self-consistent. A binding energy is the total energy with one core electron taken from one atom, less the ground state's, with the atoms held. The valence electrons relax about the hole. The hole is spherical and has no spin, and the other core electrons are frozen, so there are no multiplets, spin–orbit splittings, satellites or widths. The structures were relaxed beforehand in our DFT code's r²SCAN. The runs have the one k-point (¼, ¼, 0), 0.2 eV of Gaussian smearing and no spin. The electron goes to the Fermi level, so the cell stays neutral. The hole's periodic images are removed by this study's own model of a Gaussian charge between grounded plates, with the oxide's calculated optical permittivity. The metal's electrons screen the hole, partly on its own atom, whose gain is counted in the bands within about 1 eV of the Fermi level. Holes are made only in the metal and within about 5.5 Å of it, since in so small a cell a further one and its images can pull the oxide's conduction band down to the Fermi level. The defect has the lowest form that a search found near its site, from starts that were built by rule or proposed by learned potentials. It's named as it was built, and its bonds show what it became. Only a few of the added and near atoms have a hole. Most near ones were picked for a bond to an added atom or for the largest change of their potential in our DFT code, so they aren't typical. The Fermi level sets its charge. Its own images are removed by that model too, with the static permittivity and a charge that is fitted to the far atoms' levels. Each binding energy is calculated as a difference from the same line in a gas, and put on an absolute scale by the measured N 1s at 405.56 eV in NH₃ (as given in Huang, J. Chem. Theory Comput., 20, 7990, 2024). A shift uses no measured value. Against measurements, this study's HSE06 values (r²SCAN's at metals) were off on average by 0.32 eV (28.4%) in 55 shifts of atoms at interfaces or defects (with the right sign in 50 of the 51 of 0.3 eV or more), 0.33 eV (12.1%) in 16 shifts between layers (with the right sign in 16 of the 16 of 0.3 eV or more) and 0.42 eV (42% of a typical shift of 1 eV) in 38 lines counted from another element's or from a metal's Fermi level. Our marks are 25% with nine right signs in ten for each of the first two groups, and 0.5 eV for the third. By those, the first misses. Without GeO₂'s values, whose miss led us to change Ge's PAW file, the first group was 0.29 eV (26.6%) off, and the first misses. 49 more measured values have no calculated one. A measured peak's assignment to a bonding is itself often inferred, and some were measured on another shell, as Ga's and Ge's 3d. As a test of the frozen core, HSE06's shifts between gas molecules were set against all-electron ΔSCF in PySCF: N 1s was, on average over 5 shifts, 0.07 eV (2%) off. Each value is one atom's, in one small model, and atoms of one bonding differ by a few tenths of an eV in a glass. The core is frozen but for the hole."], "members": [{"member": "Pt(111), on the oxide's (010) face: interstitial N, 1.2 Å outside the electrode's outer plane at interface 1: N249, added, with bonds to three Pt and two Hf", "r²SCAN": 397.36, "LAK": 397.18, "PBEsol": 397.72}, {"member": "TiN(001) with 3.7 more O per nm², on the oxide's (010) face: interstitial N, 1.7 Å into the monoclinic HfO₂(010) from the electrode's outer plane at interface 1: N297, added, with bonds to two Ti and one Hf", "note": "With the defect, 4 bonds beyond the defect's own atoms have formed or broken, so the changes include a rearrangement of the stack.", "r²SCAN": 395.33, "LAK": 395.23, "PBEsol": 395.6}, {"member": "TiN(001) with 7.5 more O per nm², on the oxide's (010) face: interstitial N, in the electrode's outer plane at interface 1: N305, added, with bonds to three Ti and one N", "note": "With the defect, 11 bonds beyond the defect's own atoms have formed or broken, so the changes include a rearrangement of the stack.", "r²SCAN": 397.41, "LAK": 397.34, "PBEsol": 397.59}, {"member": "TiN(001), on the oxide's (010) face: interstitial N, 2.1 Å into the monoclinic HfO₂(010) from the electrode's outer plane at interface 1: N289, added, with bonds to four Hf and one Ti", "note": "With the defect, O121 lies 2.5 Å from its own site in the clean stack; the added N289 has taken the site of O121; 12 bonds beyond the defect's own atoms have formed or broken, so the changes include a rearrangement of the stack.", "r²SCAN": 396.62, "LAK": 396.57, "PBEsol": 396.8}, {"member": "TiN(111), on the oxide's (001) face: interstitial N, 1.4 Å outside the electrode's outer plane at interface 1: N357, added, with bonds to three Ti and two Hf", "r²SCAN": 397.33, "LAK": 397.26, "PBEsol": 397.53}, {"member": "Ti₃AlC(001), on the oxide's (001) face: interstitial N, 0.4 Å outside the electrode's outer plane at interface 1: N277, added, with bonds to three Ti, two Al and one Hf", "r²SCAN": 397.15, "LAK": 397.06, "PBEsol": 397.39}, {"member": "W(110) with 5.6 more O per nm², on the oxide's (010) face: interstitial N, 1.7 Å into the monoclinic HfO₂(010) from the electrode's outer plane at interface 1: N256, added, with bonds to two Hf and two W", "note": "With the defect, O78 lies 2.2 Å from its own site in the clean stack; the added N256 has taken the site of O78.", "r²SCAN": 396.19, "LAK": 396.06, "PBEsol": 396.56}], "agreement": {"margin": 0.1, "all methods": {"on_each_member's_sign": {"agree": 7, "disagree": 0}, "on_each_pair's_order": {"agree": 18, "disagree": 1, "too_close_to_tell": 2}}, "LAK against r²SCAN": {"on_each_member's_sign": {"agree": 7, "disagree": 0}, "on_each_pair's_order": {"agree": 18, "disagree": 0, "too_close_to_tell": 3}, "mean_difference": -0.0986, "mean_absolute_difference_as_percent_of_the_mean_size": 0.0, "mean_absolute_difference_in_changes_between_members_as_percent_of_their_mean_size": 5.8}, "PBEsol against r²SCAN": {"on_each_member's_sign": {"agree": 7, "disagree": 0}, "on_each_pair's_order": {"agree": 18, "disagree": 0, "too_close_to_tell": 3}, "mean_difference": 0.257, "mean_absolute_difference_as_percent_of_the_mean_size": 0.1, "mean_absolute_difference_in_changes_between_members_as_percent_of_their_mean_size": 10.8}}}, {"quantity": "the change that the defect makes in an atom's O 1s binding energy, in eV", "methods_and_checks": ["XPS binding energies by ΔSCF in VASP 6.6.1, with plane waves to 420 eV and PAW potentials, in the meta-GGA r²SCAN, the meta-GGA LAK and the GGA PBEsol, each self-consistent. A binding energy is the total energy with one core electron taken from one atom, less the ground state's, with the atoms held. The valence electrons relax about the hole. The hole is spherical and has no spin, and the other core electrons are frozen, so there are no multiplets, spin–orbit splittings, satellites or widths. The structures were relaxed beforehand in our DFT code's r²SCAN. The runs have the one k-point (¼, ¼, 0), 0.2 eV of Gaussian smearing and no spin. The electron goes to the Fermi level, so the cell stays neutral. The hole's periodic images are removed by this study's own model of a Gaussian charge between grounded plates, with the oxide's calculated optical permittivity. The metal's electrons screen the hole, partly on its own atom, whose gain is counted in the bands within about 1 eV of the Fermi level. Holes are made only in the metal and within about 5.5 Å of it, since in so small a cell a further one and its images can pull the oxide's conduction band down to the Fermi level. The defect has the lowest form that a search found near its site, from starts that were built by rule or proposed by learned potentials. It's named as it was built, and its bonds show what it became. Only a few of the added and near atoms have a hole. Most near ones were picked for a bond to an added atom or for the largest change of their potential in our DFT code, so they aren't typical. The Fermi level sets its charge. Its own images are removed by that model too, with the static permittivity and a charge that is fitted to the far atoms' levels. Each binding energy is calculated as a difference from the same line in a gas, and put on an absolute scale by the measured O 1s at 539.9 eV in H₂O (as given in Huang, J. Chem. Theory Comput., 20, 7990, 2024). A shift uses no measured value. Against measurements, this study's HSE06 values (r²SCAN's at metals) were off on average by 0.32 eV (28.4%) in 55 shifts of atoms at interfaces or defects (with the right sign in 50 of the 51 of 0.3 eV or more), 0.33 eV (12.1%) in 16 shifts between layers (with the right sign in 16 of the 16 of 0.3 eV or more) and 0.42 eV (42% of a typical shift of 1 eV) in 38 lines counted from another element's or from a metal's Fermi level. Our marks are 25% with nine right signs in ten for each of the first two groups, and 0.5 eV for the third. By those, the first misses. Without GeO₂'s values, whose miss led us to change Ge's PAW file, the first group was 0.29 eV (26.6%) off, and the first misses. 49 more measured values have no calculated one. A measured peak's assignment to a bonding is itself often inferred, and some were measured on another shell, as Ga's and Ge's 3d. Of the shifts in the first two groups, O's 12 were 0.50 eV (32.1%) off. As a test of the frozen core, HSE06's shifts between gas molecules were set against all-electron ΔSCF in PySCF: O 1s was, on average over 15 shifts, 0.02 eV (1%) off. Each value is one atom's, in one small model, and atoms of one bonding differ by a few tenths of an eV in a glass. The core is frozen but for the hole."], "members": [{"member": "Pt(111), on the oxide's (010) face: interstitial N, 1.2 Å outside the electrode's outer plane at interface 1: O102, 3.8 Å from the defect's centre, with bonds to four Hf", "r²SCAN": 0.05, "LAK": 0.04, "PBEsol": 0.05}, {"member": "TiN(001), on the oxide's (010) face: interstitial N, 2.1 Å into the monoclinic HfO₂(010) from the electrode's outer plane at interface 1: O121, 2.6 Å from the defect's centre, with bonds to three Hf", "note": "With the defect, O121 lies 2.5 Å from its own site in the clean stack; the added N289 has taken the site of O121; 12 bonds beyond the defect's own atoms have formed or broken, so the changes include a rearrangement of the stack.", "r²SCAN": -0.99, "LAK": -0.99, "PBEsol": -0.93}, {"member": "TiN(111), on the oxide's (001) face: interstitial N, 1.4 Å outside the electrode's outer plane at interface 1: O147, 3.1 Å from the defect's centre, with bonds to three Ti and two Hf", "r²SCAN": 0.13, "LAK": 0.15, "PBEsol": 0.1}, {"member": "Ti₃AlC(001), on the oxide's (001) face: interstitial N, 0.4 Å outside the electrode's outer plane at interface 1: O104, 2.9 Å from the defect's centre, with bonds to two Hf and one Ti", "r²SCAN": -0.06, "LAK": -0.05, "PBEsol": -0.08}, {"member": "W(110) with 5.6 more O per nm², on the oxide's (010) face: interstitial N, 1.7 Å into the monoclinic HfO₂(010) from the electrode's outer plane at interface 1: O78, 2.6 Å from the defect's centre, with bonds to two W and one Hf", "note": "With the defect, O78 lies 2.2 Å from its own site in the clean stack; the added N256 has taken the site of O78.", "r²SCAN": -0.59, "LAK": -0.61, "PBEsol": -0.5}], "agreement": {"margin": 0.1, "all methods": {"on_each_member's_sign": {"agree": 2, "disagree": 0, "too_close_to_tell": 3}, "on_each_pair's_order": {"agree": 8, "disagree": 0, "too_close_to_tell": 2}}, "LAK against r²SCAN": {"on_each_member's_sign": {"agree": 3, "disagree": 0, "too_close_to_tell": 2}, "on_each_pair's_order": {"agree": 8, "disagree": 0, "too_close_to_tell": 2}, "mean_difference": 0.0, "mean_absolute_difference_as_percent_of_the_mean_size": 3.3, "mean_absolute_difference_in_changes_between_members_as_percent_of_their_mean_size": 3.5}, "PBEsol against r²SCAN": {"on_each_member's_sign": {"agree": 2, "disagree": 0, "too_close_to_tell": 3}, "on_each_pair's_order": {"agree": 9, "disagree": 0, "too_close_to_tell": 1}, "mean_difference": 0.02, "mean_absolute_difference_as_percent_of_the_mean_size": 11.0, "mean_absolute_difference_in_changes_between_members_as_percent_of_their_mean_size": 11.1}}}, {"quantity": "the change that the defect makes in an atom's N 1s binding energy, in eV", "methods_and_checks": ["XPS binding energies by ΔSCF in VASP 6.6.1, with plane waves to 420 eV and PAW potentials, in the meta-GGA r²SCAN, the meta-GGA LAK and the GGA PBEsol, each self-consistent. A binding energy is the total energy with one core electron taken from one atom, less the ground state's, with the atoms held. The valence electrons relax about the hole. The hole is spherical and has no spin, and the other core electrons are frozen, so there are no multiplets, spin–orbit splittings, satellites or widths. The structures were relaxed beforehand in our DFT code's r²SCAN. The runs have the one k-point (¼, ¼, 0), 0.2 eV of Gaussian smearing and no spin. The electron goes to the Fermi level, so the cell stays neutral. The hole's periodic images are removed by this study's own model of a Gaussian charge between grounded plates, with the oxide's calculated optical permittivity. The metal's electrons screen the hole, partly on its own atom, whose gain is counted in the bands within about 1 eV of the Fermi level. Holes are made only in the metal and within about 5.5 Å of it, since in so small a cell a further one and its images can pull the oxide's conduction band down to the Fermi level. The defect has the lowest form that a search found near its site, from starts that were built by rule or proposed by learned potentials. It's named as it was built, and its bonds show what it became. Only a few of the added and near atoms have a hole. Most near ones were picked for a bond to an added atom or for the largest change of their potential in our DFT code, so they aren't typical. The Fermi level sets its charge. Its own images are removed by that model too, with the static permittivity and a charge that is fitted to the far atoms' levels. Each binding energy is calculated as a difference from the same line in a gas, and put on an absolute scale by the measured N 1s at 405.56 eV in NH₃ (as given in Huang, J. Chem. Theory Comput., 20, 7990, 2024). A shift uses no measured value. Against measurements, this study's HSE06 values (r²SCAN's at metals) were off on average by 0.32 eV (28.4%) in 55 shifts of atoms at interfaces or defects (with the right sign in 50 of the 51 of 0.3 eV or more), 0.33 eV (12.1%) in 16 shifts between layers (with the right sign in 16 of the 16 of 0.3 eV or more) and 0.42 eV (42% of a typical shift of 1 eV) in 38 lines counted from another element's or from a metal's Fermi level. Our marks are 25% with nine right signs in ten for each of the first two groups, and 0.5 eV for the third. By those, the first misses. Without GeO₂'s values, whose miss led us to change Ge's PAW file, the first group was 0.29 eV (26.6%) off, and the first misses. 49 more measured values have no calculated one. A measured peak's assignment to a bonding is itself often inferred, and some were measured on another shell, as Ga's and Ge's 3d. As a test of the frozen core, HSE06's shifts between gas molecules were set against all-electron ΔSCF in PySCF: N 1s was, on average over 5 shifts, 0.07 eV (2%) off. Each value is one atom's, in one small model, and atoms of one bonding differ by a few tenths of an eV in a glass. The core is frozen but for the hole."], "members": [{"member": "TiN(001) with 3.7 more O per nm², on the oxide's (010) face: interstitial N, 1.7 Å into the monoclinic HfO₂(010) from the electrode's outer plane at interface 1: N116, 2.5 Å from the defect's centre, with bonds to five Ti", "note": "With the defect, 4 bonds beyond the defect's own atoms have formed or broken, so the changes include a rearrangement of the stack.", "r²SCAN": -0.31, "LAK": -0.32, "PBEsol": -0.29}, {"member": "TiN(001) with 7.5 more O per nm², on the oxide's (010) face: interstitial N, in the electrode's outer plane at interface 1: N107, bonded to the added N, with bonds to three Ti and one N", "note": "With the defect, 11 bonds beyond the defect's own atoms have formed or broken, so the changes include a rearrangement of the stack.", "r²SCAN": 1.18, "LAK": 1.2, "PBEsol": 1.1}], "agreement": {"margin": 0.1, "all methods": {"on_each_member's_sign": {"agree": 2, "disagree": 0}, "on_each_pair's_order": {"agree": 1, "disagree": 0}}, "LAK against r²SCAN": {"on_each_member's_sign": {"agree": 2, "disagree": 0}, "on_each_pair's_order": {"agree": 1, "disagree": 0}, "mean_difference": 0.005, "mean_absolute_difference_as_percent_of_the_mean_size": 2.0, "mean_absolute_difference_in_changes_between_members_as_percent_of_their_mean_size": 2.0}, "PBEsol against r²SCAN": {"on_each_member's_sign": {"agree": 2, "disagree": 0}, "on_each_pair's_order": {"agree": 1, "disagree": 0}, "mean_difference": -0.03, "mean_absolute_difference_as_percent_of_the_mean_size": 6.7, "mean_absolute_difference_in_changes_between_members_as_percent_of_their_mean_size": 6.7}}}, {"quantity": "the change that the defect makes in an atom's Ti 2p binding energy, in eV", "methods_and_checks": ["XPS binding energies by ΔSCF in VASP 6.6.1, with plane waves to 420 eV and PAW potentials, in the meta-GGA r²SCAN, the meta-GGA LAK and the GGA PBEsol, each self-consistent. A binding energy is the total energy with one core electron taken from one atom, less the ground state's, with the atoms held. The valence electrons relax about the hole. The hole is spherical and has no spin, and the other core electrons are frozen, so there are no multiplets, spin–orbit splittings, satellites or widths. The structures were relaxed beforehand in our DFT code's r²SCAN. The runs have the one k-point (¼, ¼, 0), 0.2 eV of Gaussian smearing and no spin. The electron goes to the Fermi level, so the cell stays neutral. The hole's periodic images are removed by this study's own model of a Gaussian charge between grounded plates, with the oxide's calculated optical permittivity. The metal's electrons screen the hole, partly on its own atom, whose gain is counted in the bands within about 1 eV of the Fermi level. Holes are made only in the metal and within about 5.5 Å of it, since in so small a cell a further one and its images can pull the oxide's conduction band down to the Fermi level. The defect has the lowest form that a search found near its site, from starts that were built by rule or proposed by learned potentials. It's named as it was built, and its bonds show what it became. Only a few of the added and near atoms have a hole. Most near ones were picked for a bond to an added atom or for the largest change of their potential in our DFT code, so they aren't typical. The Fermi level sets its charge. Its own images are removed by that model too, with the static permittivity and a charge that is fitted to the far atoms' levels. Each binding energy is calculated as a difference from the same line in a gas, and put on an absolute scale by the measured Ti 2p₃/₂ at 465.4 eV in TiCl₄ (as given in Kahk, Faraday Discuss., 236, 364, 2022). A shift uses no measured value. Against measurements, this study's HSE06 values (r²SCAN's at metals) were off on average by 0.32 eV (28.4%) in 55 shifts of atoms at interfaces or defects (with the right sign in 50 of the 51 of 0.3 eV or more), 0.33 eV (12.1%) in 16 shifts between layers (with the right sign in 16 of the 16 of 0.3 eV or more) and 0.42 eV (42% of a typical shift of 1 eV) in 38 lines counted from another element's or from a metal's Fermi level. Our marks are 25% with nine right signs in ten for each of the first two groups, and 0.5 eV for the third. By those, the first misses. Without GeO₂'s values, whose miss led us to change Ge's PAW file, the first group was 0.29 eV (26.6%) off, and the first misses. 49 more measured values have no calculated one. A measured peak's assignment to a bonding is itself often inferred, and some were measured on another shell, as Ga's and Ge's 3d. As a test of the frozen core, HSE06's shifts between gas molecules were set against all-electron ΔSCF in PySCF: Ti 2p was, in one shift, 0.29 eV (7%) too large. Each value is one atom's, in one small model, and atoms of one bonding differ by a few tenths of an eV in a glass. The core is frozen but for the hole."], "members": [{"member": "TiN(001) with 3.7 more O per nm², on the oxide's (010) face: interstitial N, 1.7 Å into the monoclinic HfO₂(010) from the electrode's outer plane at interface 1: Ti118, bonded to the added N, with bonds to six N and one O", "note": "With the defect, 4 bonds beyond the defect's own atoms have formed or broken, so the changes include a rearrangement of the stack.", "r²SCAN": 0.12, "LAK": 0.12, "PBEsol": 0.09}, {"member": "TiN(001) with 7.5 more O per nm², on the oxide's (010) face: interstitial N, in the electrode's outer plane at interface 1: Ti119, bonded to the added N, with bonds to four O and three N", "note": "With the defect, 11 bonds beyond the defect's own atoms have formed or broken, so the changes include a rearrangement of the stack.", "r²SCAN": -0.04, "LAK": -0.03, "PBEsol": -0.08}, {"member": "TiN(001), on the oxide's (010) face: interstitial N, 2.1 Å into the monoclinic HfO₂(010) from the electrode's outer plane at interface 1: Ti111, bonded to the added N, with bonds to six N", "note": "With the defect, O121 lies 2.5 Å from its own site in the clean stack; the added N289 has taken the site of O121; 12 bonds beyond the defect's own atoms have formed or broken, so the changes include a rearrangement of the stack.", "r²SCAN": 0.29, "LAK": 0.33, "PBEsol": 0.22}, {"member": "TiN(111), on the oxide's (001) face: interstitial N, 1.4 Å outside the electrode's outer plane at interface 1: Ti125, bonded to the added N, with bonds to four N and one O", "r²SCAN": 0.11, "LAK": 0.1, "PBEsol": 0.13}], "agreement": {"margin": 0.1, "all methods": {"on_each_member's_sign": {"agree": 1, "disagree": 0, "too_close_to_tell": 3}, "on_each_pair's_order": {"agree": 4, "disagree": 0, "too_close_to_tell": 2}}, "LAK against r²SCAN": {"on_each_member's_sign": {"agree": 2, "disagree": 0, "too_close_to_tell": 2}, "on_each_pair's_order": {"agree": 5, "disagree": 0, "too_close_to_tell": 1}, "mean_difference": 0.01, "mean_absolute_difference_as_percent_of_the_mean_size": 10.7, "mean_absolute_difference_in_changes_between_members_as_percent_of_their_mean_size": 16.0}, "PBEsol against r²SCAN": {"on_each_member's_sign": {"agree": 2, "disagree": 0, "too_close_to_tell": 2}, "on_each_pair's_order": {"agree": 4, "disagree": 0, "too_close_to_tell": 2}, "mean_difference": -0.03, "mean_absolute_difference_as_percent_of_the_mean_size": 28.6, "mean_absolute_difference_in_changes_between_members_as_percent_of_their_mean_size": 28.0}}}]}